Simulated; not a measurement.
{"formula": "Ag8Au3", "space_group": "C2/m", "property": "electric field gradients and quadrupole couplings", "method": {"name": "r²SCAN", "program": "dft", "known_error": "In our tests on 74 crystals, 83 quadrupole couplings of various elements lay typically 10% from the measured ones, and within 25% four times in five, though small ones can be far off."}, "notes": ["Spin–orbit coupling is left out, which can move the gradients at and beside Au. In our tests it moved some heavy elements' by next to nothing, and Bi's in Bi₂Se₃ by over half."], "caution": "Some of these results are doubtful; see the notes after them.", "values": {"sites": null}, "structure": {"cell": {"a": 9.186, "b": 4.111, "c": 10.48, "beta": 105.44}, "sites": [["Ag", "4i", 0.1816, 0, 0.2727], ["Ag", "4i", 0.2724, 0, 0.9086], ["Ag", "4i", 0.3638, 0, 0.5455], ["Ag", "4i", 0.4544, 0, 0.1815], ["Au", "2a", 0, 0, 0], ["Au", "4i", 0.0916, 0, 0.6366]], "relaxed_in": "r²SCAN", "starting_structure": "a calculated one from the Alexandria database"}, "ground_state": {"method": "r²SCAN", "program": "dft", "energy_above_hull_meV_per_atom": 1, "magnetic_order": "none"}, "notes_on_the_results": {"notes": ["The gradients are for atoms at rest. Vzz is the tensor's principal value of largest size, in 10²¹ V/m², and η its asymmetry. C_Q is the size of eQVzz/h, for ¹⁹⁷Au, which has spin 3/2 and Q = +547 mb (Stone, IAEA, INDC(NDS)-0833, 2021). A site's number counts its element's sites in the structure's order. None is given as a value, since a gradient at Au didn't settle.", "The gradient at Au1 didn't settle, since its Vzz of about −0.29 changes by 0.33 on a coarser mesh of k-points.", "At Au2, Vzz = −2.55 along its bonds to Ag and Au and η = 0.48, so ¹⁹⁷Au has C_Q = 33.8 MHz and its NQR line at 17.5 MHz. A coarser mesh of k-points changes it by 11%.", "By Löwdin's projections, Au2's d orbitals hold 9.81 electrons, and dxy + dx²−y² − (dxz + dyz)/2 − dz² is +0.01, with z along the axis of Vzz. These counts move charge from anions to cations, so they compare only between sites with like neighbours, and to about 0.03 electron. A positive imbalance makes Vzz more positive, but uneven p orbitals, which aren't counted, often outweigh it.", "Vzz at other sites: Ag1 −1.04, Ag2 −1.24, Ag3 +1.08, Ag4 +2.24.", "At another element's site that isn't called unsure, a coarser mesh of k-points may change the gradient by up to a quarter, or by 0.04 × 10²¹ V/m² where it is small."]}, "run_times": {"this_property": ["r²SCAN single point with electric field gradients, 2 runs (11 atoms, 800 eV cutoff): 27 s (540 k-points) and 76 s (1,024 k-points) on 16 vCPUs (AMD EPYC).", "r²SCAN single point (11 atoms, 540 k-points): 33 s on 16 vCPUs (AMD EPYC).", "Together these used 36 vCPU-minutes."]}}